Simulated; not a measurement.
{"formula": "ScSeS", "space_group": "P-1", "property": "elastic stiffness", "method": {"name": "r²SCAN, from the stresses under strains of about 1% with the atoms relaxed, at 0 K", "program": "dft", "known_error": "In our tests of r²SCAN on semiconductors and insulators without moments, the bulk modulus was typically 6% from the measured one (167 crystals), and the shear modulus 4%, mostly too high (57)."}, "notes": ["The constants are the independent ones, in Voigt's notation, with x along a and y in the plane of a and b.", "The first three moduli are a polycrystal's, as Hill's means of Reuss's and Voigt's bounds, and they give the sound speeds and the Debye temperature. The hydrostatic bulk modulus is a single crystal's, in the limit of zero pressure. The minimum conductivity is Cahill's estimate of what vibrations alone would carry in the same solid fully disordered, at high temperature, and isn't the crystal's.", "An elastically stable crystal can still have unstable vibrations.", "The remaining notes are on the crystal's structure and ground state.", "The gap in r²SCAN is typically 20 to 30% too narrow, by our tests."], "structure": {"cell": {"a": 3.892, "b": 5.166, "c": 6.981, "alpha": 70.28, "beta": 77.33, "gamma": 87.69}, "sites": [["Sc", "2i", 0.2078, 0.1741, 0.1787], ["Se", "2i", 0.3939, 0.7741, 0.5253], ["S", "2i", 0.2039, 0.7188, 0.0767]], "relaxed_in": "r²SCAN", "starting_structure": "a calculated one from the Alexandria database"}, "values": {"bulk_modulus_GPa": 56.9, "shear_modulus_GPa": 32.5, "young_modulus_GPa": 82.0, "poisson_ratio": 0.26, "elastically_stable": true, "elastic_constants_GPa": {"C11": 98.2, "C12": 25.6, "C13": 38.1, "C22": 131, "C23": 30.4, "C33": 110, "C44": 26.1, "C55": 31.0, "C66": 37.0, "C14": -6.8, "C15": 6.1, "C16": -1.9, "C24": -8.1, "C25": -0.2, "C26": 5.6, "C34": 6.3, "C35": 19.8, "C36": 4.9, "C45": -3.9, "C46": 3.7, "C56": -2.7}, "density_g_per_cm3": 4.02, "hydrostatic_bulk_modulus_GPa": 55.2, "bulk_modulus_bounds_GPa": [55.2, 58.6], "shear_modulus_bounds_GPa": [29.9, 35.2], "universal_anisotropy_index": 0.94, "bulk_over_shear_modulus": 1.75, "young_moduli_along_x_y_z_GPa": [80.3, 114, 75.3], "linear_compressibilities_along_x_y_z_per_TPa": [6.82, 4.99, 6.31], "longitudinal_sound_speed_km_per_s": 4.99, "transverse_sound_speed_km_per_s": 2.84, "mean_sound_speed_km_per_s": 3.16, "debye_temperature_K": 339, "minimum_lattice_thermal_conductivity_W_per_m_K": 0.77}, "ground_state": {"method": "r²SCAN", "program": "dft", "energy_above_hull_meV_per_atom": 67, "magnetic_order": "none"}, "run_times": {"this_property": ["r²SCAN relaxation in a fixed cell for the elastic constants, 13 runs (6 atoms, 160 k-points): from 8 s (3 steps) to 16 s (4 steps) on 16 vCPUs (AMD EPYC), summing to 2.7 min."]}}